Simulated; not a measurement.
{"step": "CNH2* → NH2* + C*", "face": "Ni(111)", "about": "Part of a network of reactions for the thermal atomic layer deposition of Ni on itself. The slab was cut from the crystal at rev-vdW-DF2's lattice (a = 3.497 Å), and is 6.1 Å thick, with its lowest 50% of atoms held. It's a magnet in rev-vdW-DF2, with up to 0.7 μB on an atom, and the learned potentials that proposed its structures take no spin. In rev-vdW-DF2's tests of this slab with Cl, CO and an adatom, a finer k-mesh than the energies' moved an energy of adsorption by up to 0.01 eV (0.8%), a wider cell (where the site was the same) by 0.007 eV (0.4%), and more held layers by 0.01 eV (0.6%), where the percentages are of those energies' mean size. r²SCAN+rVV10 makes the clean slab a stronger magnet than rev-vdW-DF2 does (0.81 μB an atom against 0.65), and can stand apart on it: counted from CH₄ and H₂, it puts a C atom 0.48 eV higher, against at most 0.13 on the pure metals without spin.", "method": "Plane-wave PAW DFT in our DFT code. rev-vdW-DF2 made the structures and vibrations, from starts that learned potentials proposed, and r²SCAN+rVV10, optB88-vdW and RPBE are single points on those structures. optB88-vdW is close kin to rev-vdW-DF2, so their agreement shows little, and RPBE has no dispersion, so it binds large fragments too weakly. A star marks what is adsorbed. Each fragment is alone in its cell on a clean face, where a film that grows is crowded and rough. Energies are electronic, with no zero-point energy unless they say so. The slab is Ni64, with its lowest 32 atoms held, in a cell of 0.85 nm² by 22.5 Å, with a dipole correction. Its k-mesh is 2×2 shifted for structures and 3×3 shifted for energies, which are extrapolated from a Gaussian smearing of 0.2 eV. Each energy had a search for lower electronic states. rev-vdW-DF2's also tested for a magnet, and the other methods have spin only where it found one. Wavenumbers are with the slab held still, so by the reduced mass the stretch of a bond to one of its atoms is too low, by up to about half where that atom is much the lighter. Reactants and products are each at their lowest found, and apart, from runs that aren't among those timed here. Atoms count as bonded within 1.22 times the sum of their covalent radii plus 0.1 Å, and hollows of different stacking aren't told apart.", "search": "The learned potential PET-MAD began 18 scans and 40 guesses with the bonds half made, and refined the lowest, which it also tried at 24 other places. Another learned potential climbed from 32 copies of the lowest tops. DFT tried 4 of the lowest paths, and a lower one may exist. Moves between sites and conformers are taken to be faster than the step. One calculator jumped between all these structures, which is the likely cause of any warning on its trajectory's energy.", "known_errors": ["Against 15 barriers of small molecules on Ru, Rh, Ir and NiAl, derived from measurements (three are those of functionals that match molecular beams, one of them RPBE), the mean absolute error was 0.41 eV (46% of the mean size) in rev-vdW-DF2, 0.50 (55%) in r²SCAN+rVV10, 0.35 (39%) in optB88-vdW and 0.16 (18%) in RPBE. On average rev-vdW-DF2 put the 7 from the gas 0.56 eV (77%) too low, the 5 splittings on the surface 0.29 eV (31%) too low and the 3 recombinations 0.28 eV (22%) too high. In rev-vdW-DF2, 29 differences between them of over 0.2 eV (0.87 on average) were 58% off, and 86% had the right sign. So rev-vdW-DF2 missed our pass mark (0.2 eV and 25%, with differences under 50% off and 85% right in sign). RPBE met it. Trends between faces are barely tested. No measured case had a halogen, a precursor or a large ligand, or was on Mo or a silicide.", "A random 162 steps were searched again on PET-MAD alone, about three times as hard and from another seed. In rev-vdW-DF2 its top was over 0.1 eV lower (about 14% of a typical barrier) in 24, and that much higher in 11. Only 10 of the lower ones were converged saddles that lead to the products, and those were at most 0.5 eV lower.", "As a test of the program alone, VASP made r²SCAN+rVV10 single points on the same structures for 1099 steps of smaller fragments without spin. Its barriers differed from our DFT code's by a mean 0.004 eV (0.6% of their mean size), and by at most 0.03."], "outcome": "The top is a saddle that was converged on DFT's forces, with a negative curvature along its mode. DFT relaxations from its two sides gave the structures before and after it. Those could stop at 0.05 eV/Å, so either may be a shelf and no true minimum.", "top_above_the_reactants_eV": {"rev-vdW-DF2": 1.87, "r²SCAN+rVV10": 1.86, "optB88-vdW": 1.84, "RPBE": 2.02, "range": "0.18 eV, 9% of their mean size (0.03 eV without RPBE)"}, "reaction_energy_eV": {"rev-vdW-DF2": 0.64, "r²SCAN+rVV10": 0.49, "optB88-vdW": 0.63, "RPBE": 0.86, "range": "0.37 eV, 56% of their mean size (0.15 eV without RPBE)", "signs": "agree"}, "rates": {"about": "By transition-state theory, at kT/h over the highest in free energy of the top and the two sides, with no tunnelling, diffusion or count of equivalent paths. Where two fragments meet, a constant is per site, and is to be multiplied by both coverages. The adsorbate's atoms vibrate harmonically on a rigid slab, with imaginary modes and those under 50 cm⁻¹ raised to that, which understates the entropy of what is loosely bound.", "°C": [200, 300, 400], "forward": {"rev-vdW-DF2_zero_point_change_to_the_top_eV": -0.05, "rev-vdW-DF2_prefactor_over_the_top_at_300_°C_per_s": "1.4e+12", "log10_rate_constant_per_s": {"rev-vdW-DF2": [-7.2, -3.8, -1.4], "r²SCAN+rVV10": [-7.1, -3.7, -1.4], "optB88-vdW": [-6.9, -3.6, -1.2], "RPBE": [-8.8, -5.1, -2.5], "range": [1.9, 1.5, 1.3], "range_without_RPBE": [0.3, 0.2, 0.2]}}, "backward": {"rev-vdW-DF2_zero_point_change_to_the_top_eV": -0.05, "rev-vdW-DF2_prefactor_over_the_top_at_300_°C_per_s": "1.6e+13", "log10_rate_constant_per_s": {"rev-vdW-DF2": [0.6, 2.9, 4.4], "r²SCAN+rVV10": [-0.9, 1.6, 3.4], "optB88-vdW": [0.8, 3.0, 4.6], "RPBE": [1.4, 3.5, 5.0], "range": [2.3, 1.9, 1.6], "range_without_RPBE": [1.7, 1.4, 1.2]}}}, "in_rev-vdW-DF2": {"apart": {"CNH2*": "C to 3 Ni", "C*": "C to 3 Ni", "NH2*": "N to 2 Ni"}, "along_the_path": {"before": {"eV_against_the_top_on_the_structures_mesh": -1.83, "parting_C1–N2_Å": 1.34, "bonded": "C to 3 Ni"}, "top": {"eV_against_the_top_on_the_structures_mesh": 0.0, "parting_C1–N2_Å": 2.18, "bonded": "C to 3 Ni; N to 1 Ni"}, "after": {"eV_against_the_top_on_the_structures_mesh": -1.19, "parting_C1–N2_Å": 4.03, "bonded": "C to 3 Ni; N to 2 Ni"}}, "at_the_top": {"bonds_to_the_slab_Å": {"C1–Ni(s)": [1.77, 1.78, 1.82], "N2–Ni(s)": [1.86]}, "own_bonds_Å": {"N2–H3": 1.02, "N2–H4": 1.02}, "bader_charge_e": -0.62, "bader_charges_e": {"C1": -0.44, "N2": -0.93, "H3": 0.38, "H4": 0.38}, "work_function_eV": {"clean": 5.33, "with_it": 4.84}, "d_band_centre_of_the_bonded_atoms_when_clean_eV": -1.46, "moment_of_the_cell_μB": {"clean": 41.45, "with_it": 39.67}, "largest_move_of_a_slab_atom_Å": 0.22, "wavenumbers_cm-1": "264i 109 293 445 460 517 530 565 624 1461 3363 3475", "structure_Å": "C1 0.00 0.00 1.05; N2 -1.72 1.01 1.93; H3 -2.10 0.26 2.51; H4 -1.27 1.73 2.51; Ni(s) -1.14 -0.87 0.00; Ni(s) 1.37 -0.79 0.15; Ni(s) 0.18 1.43 0.01; Ni(s) -2.35 1.36 0.22"}}, "run_times": ["a search for a fragment's poses with the learned potential PET-MAD (68 atoms): 135 s on 16 vCPUs (Intel Xeon).", "a search for a step's saddles with the learned potential PET-MAD (68 atoms): 847 s on 16 vCPUs (AMD EPYC).", "rev-vdW-DF2 search for a saddle and its ends in our DFT code, with the learned potential PET-MAD choosing the steps, 2 runs (68 atoms): 999 to 1,087 s each on 16 vCPUs (AMD EPYC).", "rev-vdW-DF2 relaxation of a slab in our DFT code (64 atoms): 78 s on 16 vCPUs (AMD EPYC).", "rev-vdW-DF2 single point on a slab in our DFT code, with a search for lower electronic states, 3 runs (64 to 68 atoms): 145 to 168 s each on 16 vCPUs (AMD EPYC, Intel Xeon).", "r²SCAN+rVV10 single point on a slab in our DFT code, with a search for lower electronic states, 2 runs (64 to 68 atoms): 550 to 955 s each on 16 vCPUs (Intel Xeon).", "optB88-vdW single point on a slab in our DFT code, with a search for lower electronic states, 2 runs (64 to 68 atoms): 158 to 160 s each on 16 vCPUs (AMD EPYC).", "RPBE single point on a slab in our DFT code, with a search for lower electronic states, 2 runs (64 to 68 atoms): 101 to 316 s each on 16 vCPUs (AMD EPYC, Intel Xeon).", "searches for saddles and their ends with a learned potential, and not DFT (68 atoms): 10 s on one shared H100.", "rev-vdW-DF2 force constants of an adsorbate by finite differences in our DFT code (68 atoms): 918 s on 16 vCPUs (Intel Xeon)."]}